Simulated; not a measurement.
{"formula": "Eu5Pt4", "space_group": "Pnma", "property": "orbital make-up of the electronic states", "method": {"name": "r²SCAN, with Löwdin's projections of the states", "program": "our DFT code", "known_error": "In our tests on 61 crystals, our DFT code and VASP agreed within 0.05 eV on a centre and 1 point on a share nine times in ten, but another choice of orbitals often changes a share by 10 to 60% of itself, and typically moves a centre by 0.1 eV, or by 0.3 for an early metal's d and 0.7 for a metal's p."}, "notes": ["Our DFT code projects the states on free atoms' orbitals, made orthogonal by Löwdin's method, and our own script averages over energy, so counts and shares are approximate.", "A shell's centre is the mean energy of the middle 80% of its filled states, over all its element's atoms, and its marks are the means around their 10% and 90% points. Its count includes its share of the bonds, so a formally empty shell has one too.", "Energies are from the Fermi level, and states are counted down to −12 eV, or −17 for Eu 5d. A shell may have gaps between its marks, so its centre is a mean and needn't be a level. Weight in a distant band can pull a mark far out, and the centre too.", "Densities of states are of both spins, and are converged to about 5%, except beside narrow peaks and in dips. Those at the Fermi level are averaged over about 0.1 eV, so beside a steep edge they take in its tail.", "The rest of the states lies in shells that aren't named, such as most elements' outer s, or in no orbital, as between the atoms. Most metals' empty p shells aren't projected on, so their neighbours' counts and shares take in part of that weight.", "The d shell of Eu is wide enough to take in part of the neighbours' states, so its weight in the filled states and at the Fermi level can be too high.", "These states are calculated without spin–orbit coupling, which would split Eu 4f and Pt 5d.", "The remaining notes are on the crystal's structure and ground state.", "r²SCAN puts Eu's filled 4f levels too high, which narrows the gap of a compound of divalent Eu or closes it, and its volume can be 5% too small.", "r²SCAN can choose the wrong magnetic order in a metal."], "caution": "Some of these results are doubtful; see the notes after them.", "structure": {"cell": {"a": 7.68, "b": 15.058, "c": 7.881}, "sites": [["Eu", "4c", 0.1703, 0.25, 0.0103], ["Eu", "8d", -0.0091, 0.0965, 0.3203], ["Eu", "8d", 0.1665, 0.6213, 0.1707], ["Pt", "4c", 0.0394, 0.25, 0.612], ["Pt", "4c", 0.2904, 0.25, 0.3657], ["Pt", "8d", 0.1676, 0.0414, 0.9693]], "relaxed_in": "r²SCAN", "starting_structure": "a calculated one from the Materials Project"}, "values": {"filled_shells": {"Eu 5d": {"electrons_per_atom": 1.5, "centre_eV": -2.57, "lower_mark_eV": -4.2, "upper_mark_eV": -0.3}, "Eu 4f": {"electrons_per_atom": 6.8, "centre_eV": -0.26, "lower_mark_eV": -0.4, "upper_mark_eV": -0.1}, "Pt 5d": {"electrons_per_atom": 9.1, "centre_eV": -2.94, "lower_mark_eV": -3.8, "upper_mark_eV": -2.0}}, "states_at_the_fermi_level_per_eV_per_atom": 1.0, "mean_states_per_eV_per_atom_in_ranges_from_the_fermi_level": {"−1.5 to 0 eV": 2.8, "−0.3 to 0 eV": 8.95, "0 to 0.3 eV": 0.49, "0 to 1.5 eV": 0.65}, "shares_at_the_fermi_level_percent": {"Eu 4f": 78, "Eu 5d": 10, "Pt 5d": 5, "the rest": 6}, "states_at_the_fermi_level_per_eV_per_atom_of_its_element": {"Eu 5d": 0.19, "Eu 4f": 1.4, "Pt 5d": 0.12}}, "ground_state": {"method": "r²SCAN", "program": "our DFT code", "energy_above_hull_meV_per_atom": 0, "magnetic_order": "ferromagnetic"}, "notes_on_the_results": {"notes": ["Averaged over about 0.1 eV, the curve that gives the ranges' means has 1.677 at its own Fermi level, so the figures at the Fermi level depend much on how the states are smeared and sampled.", "Within 1.5 eV of the Fermi level the density of states, per eV and atom and averaged over about 0.1 eV, is highest (12.27) at −0.25 eV. It stays above half of that from −0.42 to −0.08 eV. Within 1.5 eV of the Fermi level it is lowest (0.24) at −0.80 eV.", "The remaining notes are on the crystal's structure and ground state.", "Spin–orbit coupling takes the ground state's density of states at the Fermi level from 1.00 to 2.01 per eV per atom. So large a change may come from a sharp peak, and is then unreliable."]}, "run_times": {"this_property": ["Our DFT code, r²SCAN single point with density of states (36 atoms, 75 k-points, 405-point k-mesh for the density of states, spin-polarised): 18 min on 16 vCPUs (Intel Xeon)."]}}